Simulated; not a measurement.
{"formula": "Ca2PdCuSb2", "space_group": "P-6m2", "property": "Mössbauer parameters", "of": {"nucleus": "121Sb"}, "method": {"name": "r²SCAN", "program": "dft", "known_error": "In our tests its isomer shifts missed 16 measured ones by 0.5 mm/s on average, and its quadrupole couplings missed 83 measured ones of various elements, three of them Sb's, by 10% in the median."}, "notes": ["The parameters are for atoms at rest. Velocities are for the γ ray of 37.13 keV. The coupling is eQVzz, for the ground level's tabulated quadrupole moment Q of −543 mb (Stone, IAEA, INDC(NDS)-0833, 2021). A site's number counts its element's sites in the structure's order.", "The isomer shift is against InSb, from the density at the nucleus by a straight line that is fitted to the measured shifts of 16 sites. In our tests that line put InSb itself at +0.47 mm/s, and not at zero. How well it ranks similar crystals hasn't been tested.", "Spin–orbit coupling is left out, which can move the gradients at and beside Sb. In our tests it moved some heavy elements' by next to nothing, and Bi's in Bi₂Se₃ by over half."], "caution": "Some of these results are doubtful; see the notes after them.", "structure": {"cell": {"a": 4.446, "c": 8.506}, "sites": [["Ca", "2g", 0, 0, 0.2489], ["Pd", "1c", "1/3", "2/3", 0], ["Cu", "1f", "2/3", "1/3", 0.5], ["Sb", "1d", "1/3", "2/3", 0.5], ["Sb", "1e", "2/3", "1/3", 0]], "relaxed_in": "r²SCAN", "starting_structure": "a calculated one from the Open Quantum Materials Database"}, "values": {"sites": {"Sb1": {"isomer_shift_mm_per_s": 1.9, "quadrupole_coupling_mm_per_s": 5.15, "Vzz_1e21_V_per_m2": -11.7, "asymmetry": 0, "Vzz_axis": "along c"}, "Sb2": {"isomer_shift_mm_per_s": 1.88, "quadrupole_coupling_mm_per_s": 4.52, "Vzz_1e21_V_per_m2": -10.3, "asymmetry": 0, "Vzz_axis": "along c"}}, "mean_isomer_shift_mm_per_s": 1.89}, "ground_state": {"method": "r²SCAN", "program": "dft", "energy_above_hull_meV_per_atom": 29, "magnetic_order": "none"}, "notes_on_the_results": {"notes": ["At Sb2, a coarser mesh of k-points changes the quadrupole coupling by 0.69 mm/s.", "By Löwdin's projections, Sb1's valence shell holds 1.59 s and 4.26 p electrons, of which the p orbital along the axis of Vzz holds 1.52 electrons, and the two across it 1.37 each on average; Sb2's valence shell holds 1.54 s and 3.95 p electrons, of which the p orbital along the axis of Vzz holds 1.49 electrons, and the two across it 1.23 each on average. These counts move charge from anions to cations, so they compare only between sites with like neighbours, and to about 0.03 electron. In our tests such counts followed large changes of a gradient, but not always those of about 10%. In a few test crystals an s electron was worth about −19 mm/s of shift, and a p electron +1."]}, "run_times": {"this_property": ["r²SCAN single point with electric field gradients, 2 runs (6 atoms): 30 s (1,568 k-points) and 51 s (3,240 k-points) on 4 vCPUs (AMD EPYC).", "r²SCAN single point (6 atoms, 726 k-points): 27 s on 4 vCPUs (AMD EPYC).", "Together these used 7.2 vCPU-minutes."]}}